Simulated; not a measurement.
{"formula": "Y3MgNi", "space_group": "P2_1/m", "property": "Bader charges", "method": {"name": "r²SCAN, with Bader's analysis of the density", "program": "our DFT code", "known_error": "In our tests on over 100 crystals, our DFT code's and VASP's mean charges of an element differed by 0.01 e in the median, and by about 0.3 e at most, in perchlorates, where our DFT code's match a calculation with all the electrons."}, "notes": ["Sites are numbered by element in the order of the structure's list, and are given only where an element's atoms differ by 0.05 e or more.", "A Bader charge is not an oxidation state: in a salt it's usually smaller, and in an alloy it also counts how the atoms share the space.", "Our own script averages the atoms' charges, and gives any maximum of the density on a bond between two like atoms of a non-metal or metalloid to those atoms.", "Electrons between the atoms, as in an electride, count as an atom's unless the density has a maximum there.", "The remaining notes are on the crystal's structure and ground state.", "r²SCAN can give a metal moments that are too large, or that the real one lacks, and can choose the wrong order."], "structure": {"cell": {"a": 8.658, "b": 3.721, "c": 9.135, "beta": 114.47}, "sites": [["Y", "2e", 0.0025, 0.25, 0.1739], ["Y", "2e", 0.6399, 0.25, 0.7732], ["Y", "2e", 0.7724, 0.25, 0.4491], ["Mg", "2e", 0.3374, 0.25, 0.9066], ["Ni", "2e", 0.3895, 0.25, 0.446]], "relaxed_in": "r²SCAN", "starting_structure": "a calculated one from the Alexandria database"}, "values": {"mean_charges_e": {"Y": 0.92, "Mg": -0.92, "Ni": -1.85}, "charges_of_unlike_sites_e": {"Y1": 0.62, "Y2": 0.96, "Y3": 1.19}, "mean_basin_volumes_Å3": {"Y": 24.8, "Mg": 34.1, "Ni": 25.5}}, "ground_state": {"method": "r²SCAN", "program": "our DFT code", "energy_above_hull_meV_per_atom": 66, "magnetic_order": "antiferromagnetic"}, "run_times": {"this_property": ["Our DFT code, r²SCAN single point with Bader charges (20 atoms, 198 k-points, spin-polarised): 3.2 min on 16 vCPUs (AMD EPYC)."]}}